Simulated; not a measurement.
{"material": "amorphous SiO₂/largely crystalline HfO₂ with an oxide layer of 75% Mg and 25% Ba", "family": "dipole layers between amorphous silica and largely crystalline hafnia", "design": {"dopant": "Mg", "codopant": "Ba", "share": 25}, "added_cations_1e14_per_cm2": {"Ba": 1.81, "Mg": 5.44}, "method": "Learned potentials made this structure. NEP89 quenched the two films, and PET-MAD relaxed them, and then, with every mass set to 25 u, melted the middle of the stack at 5000 K, held it at 3200 K for 4.5 ps, cooled it to 1400 K in 9 ps and then to 100 K, and relaxed it. r²SCAN at 500 eV (PAW, Γ point, dipole correction) then relaxed it for up to 12 steps, towards 0.12 eV/Å. Atoms tagged 0 stayed where the potentials put them, and those tagged 2 moved as one body. The undoped stacks' and crystalline oxides' values were calculated beforehand in the DFT code, with the same PAW files. A threshold shift is the vacuum step of a blank, which is the same stack with a layer of HfO₂, less this stack's.", "check_against_measurements": "This method missed its check: for six elements, differences between mean shifts were 0.32 V off, where 0.25 was allowed and predicting no change gives 0.44. That supports a large change's direction, and not its size. The other quantities are unchecked. No measured shift was compared for Ba.", "limits": "There is no silicon channel, gate metal or fixed charge, and the layer was put at the interface by hand. The potentials have no explicit long-range electrostatics. PET-MAD's energies favour large dipoles more than r²SCAN's do, so it probably exaggerates differences between layers. The slab's free faces can set its gap. The melt's height is fixed by an assumed volume for each oxide, which the added thickness mostly repeats.", "note": "This is one small glass. Its step scatters from glass to glass by 0.6 to 1.2 V, depending on the layer, so only the mean of many is a prediction. A state's shares are as the DFT code divides it among the atoms, and another division would give other shares.", "zero_of_the_shifts": "The blank only adds HfO₂ to HfO₂, which should shift nothing, yet its vacuum step lies 0.26 ± 0.05 V from that of the stack with no layer, for an unknown cause. So the zero of these shifts is unsure by about that much, and those from the blank were mostly more negative than the measured ones.", "threshold_shift_of_all_cells_V": {"mean": -0.705, "standard_error": 0.079, "cells": 128, "mean_from_the_stack_with_no_layer": -0.441}, "r2SCAN": {"vacuum_step_hafnia_less_silica_eV": 0.187, "slab_gap_eV": 4.587, "highest_filled_state_shares": {"Si": 0.0, "O": 0.94, "Hf": 0.05, "Mg": 0.0, "Ba": 0.0}, "lowest_empty_state_shares": {"Si": 0.02, "O": 0.42, "Hf": 0.54, "Mg": 0.02, "Ba": 0.0}, "threshold_shift_V": -0.583, "largest_force_left_eV_per_angstrom": 0.104, "dopants": {"Ba": {"effective_coordination_number": 6.38, "oxygen_bond_angstrom": 2.747, "share_of_its_oxygens_on_Si": 0.85, "share_of_its_oxygens_on_Hf": 0.31}, "Mg": {"effective_coordination_number": 4.31, "oxygen_bond_angstrom": 2.012, "share_of_its_oxygens_on_Si": 0.59, "share_of_its_oxygens_on_Hf": 0.64}}, "Si_O_Si_bridges": 36, "oxygens_on_one_Si": 24, "O_O_bonds": 0}, "structure_from_the_learned_potentials": {"cell_angstrom": [10.5, 10.5, 29.0], "elements": "Si O O Si Si Si Si O O Si Si O Si O O O O O O Si O O Si O O O O Si O Si O Si O O O O O O Si O O O Si O Si O Si Si O Si O Si Si O O Si O O O O O O O Si O Si O O O O O O O O O O Hf O O O O O O Hf Hf O Hf Hf Hf Hf O Hf O O Hf Hf Hf O O O O O O Hf Hf O O O O O O O Hf O O Hf O O O O O Hf O Hf O O O O O O O Hf O Hf O Hf Hf O O O Hf O Hf Hf O Mg Mg O O O O O Mg Ba Mg Mg Ba O O Mg", "tags": "1110011111001010100011011001101010001010101110000111001010011011011101011112112112111111121112112111212211211121221112212111221212211211211122111111111111111111", "positions_angstrom": [[3.323, 9.996, 13.367], [4.881, 5.648, 12.198], [4.085, 7.366, 10.407], [3.596, 3.694, 6.423], [5.059, 10.08, 8.243], [9.226, 6.258, 15.06], [2.72, 5.644, 16.052], [8.688, 0.256, 11.674], [3.712, 3.209, 12.722], [3.583, 6.092, 11.281], [6.963, 6.134, 8.011], [6.933, 4.547, 8.301], [9.631, 9.734, 10.846], [4.485, 0.013, 5.033], [8.313, 6.254, 11.161], [4.47, 0.942, 7.547], [2.258, 9.062, 14.15], [0.477, 1.61, 7.69], [4.698, 9.013, 7.096], [1.615, 8.083, 6.882], [2.697, 5.636, 14.452], [10.144, 5.943, 9.188], [4.222, 6.594, 6.376], [0.035, 4.859, 11.726], [8.866, 3.859, 10.068], [10.227, 4.294, 7.032], [6.672, 10.283, 8.41], [4.853, 8.668, 10.92], [4.248, 5.074, 16.282], [5.058, 1.201, 6.03], [8.658, 4.893, 14.434], [3.952, 9.093, 5.632], [10.228, 0.101, 9.582], [4.401, 7.62, 5.096], [2.312, 8.982, 5.673], [0.42, 6.954, 6.81], [2.254, 6.455, 12.079], [8.428, 6.353, 7.308], [3.026, 3.657, 9.308], [5.656, 6.439, 7.119], [0.187, 9.151, 11.912], [4.059, 3.789, 7.971], [3.63, 1.883, 11.785], [3.104, 2.299, 10.276], [7.504, 3.407, 9.272], [4.502, 2.638, 5.579], [7.608, 0.792, 7.511], [0.862, 3.185, 7.507], [8.03, 2.126, 8.382], [7.593, 7.576, 10.531], [4.176, 9.163, 12.3], [9.543, 5.291, 10.569], [9.959, 5.845, 7.549], [2.048, 3.235, 6.407], [8.764, 8.578, 10.119], [10.395, 0.1, 7.944], [6.765, 7.108, 9.247], [1.39, 3.783, 8.934], [3.802, 5.15, 5.775], [4.579, 9.764, 9.747], [5.179, 1.452, 11.842], [8.996, 0.065, 7.082], [8.526, 0.837, 17.358], [5.908, 0.161, 15.039], [0.916, 9.347, 7.683], [10.417, 2.534, 15.43], [6.345, 3.267, 10.36], [6.426, 8.414, 11.328], [6.688, 1.162, 6.195], [3.405, 4.887, 10.229], [2.917, 7.122, 7.291], [6.012, 1.756, 15.146], [3.512, 0.313, 19.743], [1.594, 3.452, 19.173], [4.51, 8.39, 17.86], [6.804, 0.366, 23.967], [5.696, 3.659, 12.212], [9.24, 1.743, 14.606], [8.734, 6.143, 22.327], [9.499, 3.066, 19.072], [1.712, 4.586, 16.701], [9.998, 4.102, 21.586], [3.966, 5.401, 19.256], [7.61, 3.262, 14.793], [9.812, 7.652, 18.091], [5.849, 4.277, 14.196], [3.394, 8.78, 16.127], [5.128, 7.124, 19.437], [0.23, 2.482, 20.636], [5.331, 5.943, 22.836], [6.206, 9.81, 16.415], [5.759, 2.291, 20.812], [4.252, 10.396, 14.696], [3.644, 9.534, 22.795], [7.218, 10.027, 18.752], [10.39, 6.046, 21.071], [7.67, 7.721, 21.621], [4.112, 2.796, 19.586], [0.76, 3.324, 14.323], [2.565, 10.277, 17.317], [6.716, 4.944, 23.811], [0.07, 5.895, 19.04], [0.436, 7.644, 22.091], [5.564, 9.985, 22.776], [2.794, 1.657, 18.322], [6.518, 8.583, 20.007], [7.478, 2.809, 21.877], [6.16, 6.307, 21.034], [6.587, 3.729, 19.372], [3.48, 7.915, 20.378], [2.056, 2.606, 21.712], [0.741, 8.805, 19.127], [2.808, 0.678, 21.539], [6.129, 8.014, 22.947], [6.089, 6.204, 17.859], [6.419, 7.657, 16.486], [3.988, 2.609, 17.071], [6.449, 0.398, 21.16], [4.69, 4.23, 21.814], [4.866, 7.643, 15.188], [3.577, 6.674, 23.339], [3.041, 4.237, 20.726], [9.17, 7.608, 20.174], [10.414, 0.182, 17.832], [8.612, 9.4, 22.238], [9.956, 0.934, 21.682], [10.307, 9.074, 16.718], [8.968, 2.53, 23.916], [9.062, 10.198, 19.448], [1.904, 5.769, 21.304], [4.524, 1.42, 22.363], [7.79, 2.632, 18.069], [0.747, 1.712, 16.626], [8.246, 1.059, 22.797], [6.4, 1.347, 18.85], [10.25, 9.405, 20.988], [8.37, 4.186, 23.012], [9.374, 3.407, 16.457], [1.016, 0.967, 19.423], [6.716, 3.644, 16.723], [2.527, 7.802, 22.094], [1.522, 9.733, 21.843], [5.083, 4.192, 18.043], [0.173, 4.348, 17.828], [10.418, 6.837, 14.115], [4.592, 3.165, 15.302], [1.199, 7.839, 12.908], [7.405, 2.721, 12.837], [2.387, 7.155, 16.604], [7.919, 7.27, 15.191], [2.678, 0.768, 12.542], [7.922, 8.318, 17.753], [4.661, 5.925, 14.169], [9.228, 9.555, 14.316], [1.145, 5.106, 13.365], [6.956, 0.804, 12.268], [10.313, 2.308, 11.935], [9.752, 6.104, 16.654], [6.799, 10.147, 13.829], [2.751, 9.112, 18.989]]}, "structure_after_r2SCAN": {"cell_angstrom": [10.5, 10.5, 29.0], "elements": "Si O O Si Si Si Si O O Si Si O Si O O O O O O Si O O Si O O O O Si O Si O Si O O O O O O Si O O O Si O Si O Si Si O Si O Si Si O O Si O O O O O O O Si O Si O O O O O O O O O O Hf O O O O O O Hf Hf O Hf Hf Hf Hf O Hf O O Hf Hf Hf O O O O O O Hf Hf O O O O O O O Hf O O Hf O O O O O Hf O Hf O O O O O O O Hf O Hf O Hf Hf O O O Hf O Hf Hf O Mg Mg O O O O O Mg Ba Mg Mg Ba O O Mg", "tags": "1110011111001010100011011001101010001010101110000111001010011011011101011112112112111111121112112111212211211121221112212111221212211211211122111111111111111111", "positions_angstrom": [[3.362, 10.081, 13.339], [4.88, 5.728, 12.13], [4.098, 7.42, 10.339], [3.596, 3.694, 6.423], [5.059, 10.08, 8.243], [9.275, 6.398, 14.989], [2.788, 5.805, 15.957], [8.715, 0.338, 11.638], [3.751, 3.279, 12.752], [3.58, 6.158, 11.214], [6.963, 6.134, 8.011], [6.933, 4.547, 8.301], [9.644, 9.781, 10.849], [4.485, 0.013, 5.033], [8.295, 6.249, 11.142], [4.47, 0.942, 7.547], [2.298, 9.163, 14.131], [0.477, 1.61, 7.69], [4.698, 9.013, 7.096], [1.615, 8.083, 6.882], [2.757, 5.825, 14.355], [10.15, 5.968, 9.18], [4.222, 6.594, 6.376], [0.052, 4.896, 11.698], [8.88, 3.878, 10.043], [10.227, 4.294, 7.032], [6.672, 10.283, 8.41], [4.859, 8.703, 10.905], [4.319, 5.236, 16.171], [5.058, 1.201, 6.03], [8.71, 5.036, 14.354], [3.952, 9.093, 5.632], [10.237, 0.109, 9.566], [4.401, 7.62, 5.096], [2.312, 8.982, 5.673], [0.42, 6.954, 6.81], [2.241, 6.537, 11.977], [8.428, 6.353, 7.308], [3.028, 3.681, 9.302], [5.656, 6.439, 7.119], [0.224, 9.251, 11.908], [4.059, 3.789, 7.971], [3.661, 1.958, 11.803], [3.122, 2.358, 10.298], [7.519, 3.411, 9.263], [4.502, 2.638, 5.579], [7.608, 0.792, 7.511], [0.862, 3.185, 7.507], [8.03, 2.126, 8.382], [7.594, 7.591, 10.531], [4.172, 9.203, 12.273], [9.544, 5.311, 10.555], [9.959, 5.845, 7.549], [2.048, 3.235, 6.407], [8.777, 8.597, 10.172], [10.395, 0.1, 7.944], [6.793, 7.138, 9.225], [1.39, 3.783, 8.934], [3.802, 5.15, 5.775], [4.581, 9.814, 9.749], [5.2, 1.522, 11.845], [8.996, 0.065, 7.082], [8.625, 1.019, 17.28], [5.958, 0.314, 14.97], [0.916, 9.347, 7.683], [10.496, 2.683, 15.355], [6.349, 3.256, 10.331], [6.419, 8.414, 11.321], [6.688, 1.162, 6.195], [3.407, 4.933, 10.187], [2.917, 7.122, 7.291], [6.04, 1.911, 15.034], [3.629, 0.507, 19.658], [1.701, 3.663, 19.079], [4.596, 8.548, 17.777], [6.917, 0.575, 23.869], [5.722, 3.756, 12.169], [9.315, 1.893, 14.53], [8.847, 6.351, 22.228], [9.607, 3.269, 18.992], [1.778, 4.726, 16.572], [10.111, 4.311, 21.487], [4.082, 5.59, 19.158], [7.67, 3.402, 14.715], [9.906, 7.838, 18.01], [5.919, 4.427, 14.117], [3.463, 8.924, 16.078], [5.244, 7.303, 19.346], [0.35, 2.694, 20.552], [5.444, 6.151, 22.738], [6.258, 9.998, 16.36], [5.872, 2.498, 20.708], [4.31, 10.519, 14.628], [3.757, 9.743, 22.696], [7.331, 10.231, 18.651], [10.504, 6.251, 20.978], [7.783, 7.929, 21.522], [4.22, 2.99, 19.484], [0.847, 3.436, 14.23], [2.651, 10.454, 17.24], [6.829, 5.153, 23.712], [0.202, 6.105, 18.945], [0.549, 7.852, 21.992], [5.677, 10.194, 22.678], [2.902, 1.847, 18.228], [6.635, 8.775, 19.896], [7.591, 3.018, 21.779], [6.275, 6.503, 20.938], [6.696, 3.937, 19.263], [3.612, 8.109, 20.297], [2.169, 2.814, 21.613], [0.849, 9.014, 19.038], [2.921, 0.886, 21.441], [6.242, 8.222, 22.848], [6.193, 6.382, 17.746], [6.511, 7.845, 16.399], [4.068, 2.796, 16.966], [6.562, 0.607, 21.061], [4.803, 4.438, 21.715], [4.945, 7.817, 15.115], [3.69, 6.883, 23.24], [3.157, 4.446, 20.629], [9.278, 7.806, 20.078], [10.529, 0.354, 17.76], [8.725, 9.609, 22.14], [10.069, 1.143, 21.584], [10.405, 9.247, 16.637], [9.082, 2.738, 23.818], [9.172, 10.386, 19.359], [2.018, 5.977, 21.206], [4.637, 1.629, 22.265], [7.904, 2.826, 17.985], [0.834, 1.865, 16.532], [8.359, 1.267, 22.699], [6.511, 1.554, 18.767], [10.368, 9.614, 20.907], [8.483, 4.394, 22.913], [9.478, 3.573, 16.374], [1.13, 1.176, 19.336], [6.806, 3.788, 16.623], [2.64, 8.01, 21.996], [1.636, 9.941, 21.744], [5.188, 4.374, 17.925], [0.271, 4.548, 17.749], [10.483, 6.943, 14.053], [4.595, 3.305, 15.169], [1.267, 7.941, 12.878], [7.453, 2.839, 12.767], [2.456, 7.298, 16.548], [7.986, 7.427, 15.087], [2.697, 0.84, 12.524], [8.019, 8.514, 17.644], [4.746, 6.093, 14.102], [9.309, 9.704, 14.274], [1.176, 5.22, 13.32], [7.009, 0.938, 12.234], [10.388, 2.361, 11.904], [9.793, 6.267, 16.584], [6.861, 10.27, 13.78], [2.87, 9.305, 18.917]]}, "run_times": ["melt and quench of 2 cells with the learned potential PET-MAD, 64 runs (160 atoms): 1,922 to 4,741 s each on 4 vCPUs (AMD EPYC, Intel Xeon).", "r²SCAN relaxation, 128 runs (160 atoms): 96 to 1,049 s each on 16 vCPUs (AMD EPYC, Intel Xeon).", "HSE06 single point, 4 runs (160 atoms): 416 to 700 s each on 16 vCPUs (AMD EPYC, Intel Xeon)."]}